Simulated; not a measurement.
{"formula": "La2AgSn", "space_group": "P2_1/m", "property": "plasma frequency and Fermi velocity", "method": {"name": "r²SCAN", "program": "The DFT code and BoltzTraP2 26.3.1", "known_error": "In our tests on 28 metals, its plasma frequencies missed the measured ones by 13% in the median and were mostly too high, most of all in the magnets Fe and FeSn, at 1.7 and 2.6 times the measured."}, "notes": ["BoltzTraP2 interpolated the bands from 1665 irreducible k-points. The sums over the Fermi surface are at 300 K, without spin–orbit coupling. The plasma frequency is Drude's, unscreened. All electrons are taken to have one mean free path λ, which isn't calculated. Correlations that make electrons heavier are left out.", "These are the figures of the magnetic order that is given, and can change much with that order.", "The remaining notes are on the crystal's structure and ground state.", "r²SCAN can give a metal moments that are too large, or that the real one lacks, and can choose the wrong order."], "structure": {"cell": {"a": 6.561, "b": 4.683, "c": 8.55, "beta": 109.56}, "sites": [["La", "2e", 0.2045, 0.25, 0.4117], ["La", "2e", 0.2114, 0.25, 0.9396], ["Ag", "2e", 0.6362, 0.25, 0.7828], ["Sn", "2e", 0.6604, 0.25, 0.2935]], "relaxed_in": "r²SCAN", "starting_structure": "a calculated one from the Alexandria database"}, "values": {"plasma_frequency_eV": 1.78, "rms_fermi_velocity_1e5_m_per_s": 2.85, "resistivity_times_mean_free_path_1e-16_ohm_m2": 46.3, "lowest_plasma_frequency_eV": 1.58, "highest_plasma_frequency_eV": 2.06, "resistivity_times_mean_free_path_along_best_axis_1e-16_ohm_m2": 35.1, "resistivity_times_mean_free_path_along_worst_axis_1e-16_ohm_m2": 58.4, "spin_polarisation_of_current_percent": 54}, "ground_state": {"method": "r²SCAN", "program": "dft", "energy_above_hull_meV_per_atom": 49, "magnetic_order": "ferromagnetic"}, "notes_on_the_results": {"notes": ["The plasma frequency is 2.06 eV along b, 1.68 at 7° from [10−1] and 1.58 at 22° from the normal to the bc plane, with a root mean square of 1.78.", "The resistivity times λ is 35.1 × 10⁻¹⁶ Ω m² along b, 52.2 at 4° from [10−1] and 58.4 at 19° from [101], with a harmonic mean of 46.3.", "The mean plasma frequency is 1.57 eV for the majority spin and 0.85 eV for the minority spin, which add in squares. In these sums the two spins have 0.35 and 0.12 states per eV and atom, with root-mean-square velocities of 2.89 and 2.72 × 10⁵ m/s. With one relaxation time, the current's spin polarisation is 54%, in favour of the majority spin."]}, "run_times": {"this_property": ["r²SCAN single point with band energies, 9 runs (8 atoms, 336 k-points, spin-polarised): from 36 s (bands at 93 k-points) to 2.0 min (bands at 320 k-points) on 16 vCPUs (Intel Xeon), summing to 11 min.", "BoltzTraP2, band interpolation and Boltzmann transport, 4 runs (8 atoms, 13 bands): from 3 s (93 irreducible k-points) to 12 s (1,665 irreducible k-points) on 4 vCPUs (Intel Xeon), summing to 22 s.", "Together these used 2.9 vCPU-hours."]}}